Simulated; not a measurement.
{"formula": "Pd4Au3Ge", "space_group": "I4/mmm", "property": "electric field gradients and quadrupole couplings", "method": {"name": "r²SCAN", "program": "our DFT code", "known_error": "These runs use's own PAW data, which differ from the ground state's."}, "notes": ["The gradients are for atoms at rest. Vzz is the tensor's principal value of largest size. A coupling is the size of eQVzz/h, for the isotope's tabulated quadrupole moment Q (Stone, IAEA, INDC(NDS)-0833, 2021). A site's number counts its element's sites in the structure's order.", "Spin–orbit coupling is left out, which can move the gradients at and beside Au. In our tests it moved some heavy elements' by next to nothing, and Bi's in Bi₂Se₃ by over half."], "caution": "Some of these results are doubtful; see the notes after them.", "structure": {"cell": {"a": 4.213, "c": 14.319}, "sites": [["Pd", "8g", 0, 0.5, 0.1174], ["Au", "2a", 0, 0, 0], ["Au", "4e", 0, 0, 0.249], ["Ge", "2b", 0, 0, 0.5]], "relaxed_in": "r²SCAN", "starting_structure": "a calculated one from the Alexandria database"}, "values": {"sites": {"Pd": {"Vzz_1e21_V_per_m2": -4.95, "asymmetry": 0.61, "isotope": "105Pd", "quadrupole_coupling_size_MHz": 79.0, "highest_NQR_line_MHz": 22.3}, "Au1": {"Vzz_1e21_V_per_m2": -11.5, "asymmetry": 0.0, "Vzz_axis": "along c", "isotope": "197Au", "quadrupole_coupling_size_MHz": 152, "highest_NQR_line_MHz": 75.8}, "Au2": {"Vzz_1e21_V_per_m2": 1.9, "asymmetry": 0.0, "Vzz_axis": "along c", "isotope": "197Au", "quadrupole_coupling_size_MHz": 25.1, "highest_NQR_line_MHz": 12.6}, "Ge": {"Vzz_1e21_V_per_m2": -3.48, "asymmetry": 0.0, "isotope": "73Ge", "quadrupole_coupling_size_MHz": 16.5, "highest_NQR_line_MHz": 2.75}}}, "ground_state": {"method": "r²SCAN", "program": "our DFT code", "energy_above_hull_meV_per_atom": 70, "magnetic_order": "none"}, "notes_on_the_results": {"notes": ["At Au2, a coarser mesh of k-points changes the gradient by 5%.", "By Löwdin's projections in our DFT code, Au1's d orbitals hold 9.69 electrons, and dxy + dx²−y² − (dxz + dyz)/2 − dz² is −0.03, with z along the axis of Vzz; Au2's d orbitals hold 9.76 electrons, and dxy + dx²−y² − (dxz + dyz)/2 − dz² is +0.01, with z along the axis of Vzz. These counts move charge from anions to cations, so they compare only between sites with like neighbours, and to about 0.03 electron. A positive imbalance makes Vzz more positive, but uneven p orbitals, which aren't counted, often outweigh it.", "The gradient at Pd is what is left of large parts that cancel. In our repeats of gradients over 0.3 × 10²¹ V/m² that passed our other checks, our DFT code's and VASP's sizes differed by over a quarter at 3 of 36 sites of Pd.", "The gradient at Au1 and Au2 is less sure than the known error says. Those of linear gold(I) were 11 to 38% too small, and those of square-planar gold(III) up to 1.9 mm/s off, most of all where the measured one is near zero.", "At Pd and Ge, a coarser mesh of k-points may change the gradient by up to a quarter, or by 0.04 × 10²¹ V/m² where it is small."]}, "run_times": {"this_property": ["Our DFT code, r²SCAN single point with electric field gradients (8 atoms, 3,087 k-points): 1.7 min on 4 vCPUs (Intel Xeon).", "Our DFT code, r²SCAN single point with electric field gradients on a coarser k-mesh as a check (8 atoms, 1,728 k-points): 37 s on 4 vCPUs (Intel Xeon).", "Our DFT code, r²SCAN single point (8 atoms, 800 k-points): 22 s on 4 vCPUs (AMD EPYC).", "Together these used 11 vCPU-minutes."]}}